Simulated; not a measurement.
{"material": "Ni₂In₃ on AlGaN₂(000-1)", "family": "contacts to nitride semiconductors", "design": {"semiconductor": "AlGaN2", "face": "(000-1)", "contact": "Ni2In3"}, "name": "Ni₂In₃ on AlGaN₂(000-1)", "semiconductor": "AlGaN2", "semiconductor_face": "(000-1)", "contact": "Ni2In3", "contact_structure": "relaxed from COD 1538148", "contact_space_group": "P-3m1", "spin": "none, so any magnetic order is left out", "terminating_element": null, "segregated_element": null, "method": "Periodic cells of alternating semiconductor and contact, each with two interfaces and its own orientation of the contact, which takes the strain. The learned potential PET-MAD chose each cell's endings and arrangement. Our DFT code then relaxed all but the semiconductor's middle in r²SCAN (PAW, 480 eV). A barrier joins r²SCAN's Fermi level to the bulk's HSE06 band edges through the electrostatic potential in that middle, with spin–orbit coupling in the valence edge. It is the named face's, and the interface energy is the mean of that face's and the opposite one's. The interface energy is against the bulk semiconductor and the strained contact, whose strain energy is the learned potential's, at the chemical potentials given, which are in the middle of any range that is left free, and against the pure element for any added atoms. That with no reservoir has each cell at the potentials that favour it least, of those that the two crystals allow with the difference between the two mixed elements held as given. A relaxation has settled once its forces are under 0.12 eV/Å and the next step promises under 0.03 eV, or once they are under 0.35 eV/Å and two steps have gained under 0.03 eV.", "check_against_measurements": {"summary": "This method failed its comparison with measurements on such contacts. Against published electron barriers of 13 contacts on GaN and AlN, it was 1.16 eV off (root mean square), though studies of n-type and p-type layers differ by more than that among themselves. Within one study, the difference between two contacts was 1.00 eV off, which is worse than the 0.42 eV of predicting none. AlGaN₂, BN, most compounds and interface energies are unchecked. That comparison came before the search was made to favour stoichiometric faces, and a rerun of most of its cases was still worse than predicting none. The calculated gaps of GaN and AlN are 3.15 and 5.61 eV, against a measured 3.43 (Liu et al., MRS Proceedings) and 6.02 (Physical Review B 82, 075208, 2010). So these values are this method's, and aren't known to be a real contact's.", "properties": {}}, "notes": ["across this face the ordered alloy is a stack of pure planes, and each face is tried with only three of its four endings, so which parent compound's layer the contact meets, and a surplus of up to a plane, needn't be a preference", "on this polar face the barrier is rough, as the potential's slope in the semiconductor's middle is followed in a straight line to the face", "every interface is clean and at 0 K; the search lets the outer 3 to 4 Å of each crystal mix, which for a reactive metal can take up most or all of the contact, as that may be only 11 Å thick", "the search is short and can miss the lowest arrangement, and the barriers have no image lowering or band bending", "the k-mesh is shifted to leave out the zone's centre, so states at a band's very edge aren't sampled; a negative barrier means that the Fermi level lies in the band, and its size is rough", "VASP supplied the band edges' small steps from the k-mesh to the true extrema, and the spin–orbit shift", "the two mixed elements' chemical potentials differ as the energies of formation of AlN and GaN do, or as nearly as the contact allows", "in choosing the cells, any more or less N than a stoichiometric face has was priced at whichever end of the semiconductor's range of chemical potentials favours it least", "AlGaN₂ is an ordered crystal, which stands for the alloy with equal parts", "the search could add or remove outer atoms, so the element that meets the contact needn't be the one that usually ends this face"], "electron_barrier_eV": 2.54, "hole_barrier_eV": 1.65, "hse06_band_gap_eV": 4.18, "interface_energy_J_per_m2": 2.13, "interface_energy_with_no_reservoir_J_per_m2": 2.26, "values_are": "means over the cells", "cells_without_a_result": 0, "barrier_standard_error_eV": 0.16, "barrier_standard_error_is": "from the 0.27 eV by which such a contact's cells usually scatter", "chemical_potentials_against_the_elements_eV": {"Al": -2.6, "Ga": -0.65, "N": -0.65, "Ni": -0.28, "In": -0.19}, "cells": [{"contact_face": "(10-10)", "contact_strains_percent": [3.1, -4.4], "area_angstrom2": 68.5, "formula": "Al40Ga32In37N72Ni20", "electron_barrier_eV": 2.5, "hole_barrier_eV": 1.69, "interface_energy_J_per_m2": 2.18, "rough_electron_barrier_at_the_opposite_face_eV": 1.04, "k_mesh": [6, 2, 1], "largest_force_eV_per_angstrom": 0.039, "relaxation_settled": true, "thickest_mixed_layer_angstrom": 0.0, "contact_atoms": 57, "contact_atoms_over_3.6_angstrom_from_the_semiconductors": 42, "structure_from_the_learned_potential": {"lattice_angstrom": [[4.718, 2.724, 0.0], [-6.291, 10.896, 0.0], [-1.25, 4.694, 38.882]], "species": ["In", "Ni", "In", "In", "Ni", "Ni", "In", "In", "In", "In", "In", "In", "Ni", "Al", "Al", "Al", "N", "N", "Al", "N", "N", "N", "N", "N", "N", "Al", "Al", "Al", "Al", "Ga", "N", "Ga", "Ga", "N", "Ga", "Ga", "N", "N", "Ga", "N", "N", "N", "N", "Ga", "Ga", "Al", "Al", "Al", "Al", "Al", "Al", "Al", "Al", "N", "N", "N", "N", "N", "N", "N", "N", "Ga", "Ga", "Ga", "Ga", "Ga", "Ga", "Ga", "Ga", "N", "N", "N", "N", "N", "N", "N", "N", "Al", "Al", "Al", "Al", "Al", "Al", "Al", "Al", "N", "N", "N", "N", "N", "N", "N", "N", "Ga", "Ga", "Ga", "Ga", "Ga", "Ga", "Ga", "Ga", "N", "N", "N", "N", "N", "N", "N", "N", "Al", "Al", "Al", "Al", "Al", "Al", "Al", "Al", "N", "N", "N", "N", "N", "N", "N", "N", "Ga", "Ga", "Ga", "Ga", "Ga", "Ga", "Ga", "Ga", "N", "N", "N", "N", "N", "N", "N", "N", "Al", "Al", "Al", "Al", "Al", "Al", "Al", "Al", "N", "N", "N", "N", "N", "N", "N", "N", "Ni", "In", "In", "In", "In", "In", "In", "In", "Ni", "Ni", "Ni", "In", "In", "In", "Ni", "Ni", "Ni", "In", "In", "In", "In", "In", "In", "In", "In", "In", "Ni", "Ni", "Ni", "Ni", "Ni", "Ni", "In", "In", "In", "In", "In", "In", "In", "In", "In", "Ni", "Ni", "Ni"], "cartesian_positions_angstrom": [[1.131, 4.896, -15.281], [-3.391, 7.166, -15.231], [-0.938, 8.579, -15.277], [-3.095, 12.209, -15.253], [-1.3, 3.513, -15.211], [-5.515, 10.798, -15.202], [1.632, 7.506, -13.719], [-0.575, 11.338, -13.706], [3.685, 3.998, -13.623], [-2.364, 7.747, -12.968], [-0.224, 4.102, -12.902], [-4.482, 11.436, -12.881], [0.024, 9.124, -12.585], [-3.176, 5.472, -10.582], [-4.713, 8.132, -10.576], [3.184, 5.457, -10.444], [0.017, 3.603, -9.812], [-4.729, 11.824, -9.8], [-1.532, 8.195, -10.428], [1.582, 6.355, -10.011], [0.019, 9.087, -9.862], [-1.574, 6.339, -9.962], [-1.568, 11.807, -10.003], [3.15, 3.629, -9.962], [-3.161, 9.086, -9.958], [1.566, 2.71, -10.409], [-0.001, 5.398, -10.462], [-6.256, 10.918, -10.434], [-3.187, 10.917, -10.461], [1.572, 6.363, -7.951], [0.004, 5.461, -7.298], [0.009, 9.083, -7.887], [-1.576, 6.347, -7.948], [1.586, 2.73, -7.25], [-3.154, 9.08, -7.944], [3.145, 3.631, -7.902], [-3.129, 10.889, -7.292], [-0.009, -0.014, -7.284], [-1.566, 11.797, -7.946], [-1.582, 8.165, -7.308], [-3.135, 5.439, -7.292], [3.131, 5.446, -7.288], [-0.0, 10.906, -7.292], [0.007, 3.626, -7.855], [1.574, 0.912, -7.848], [0.002, 10.899, -5.374], [-3.135, 10.889, -5.372], [1.578, 8.169, -5.374], [-1.575, 8.168, -5.384], [3.139, 5.449, -5.367], [0.001, 5.457, -5.376], [-0.001, -0.008, -5.364], [1.579, 2.726, -5.348], [-1.571, 11.8, -4.82], [-4.715, 11.797, -4.826], [-0.0, 9.078, -4.834], [-3.144, 9.076, -4.824], [1.572, 6.356, -4.821], [-1.573, 6.356, -4.826], [3.151, 3.634, -4.816], [-0.003, 3.635, -4.828], [-1.573, 11.804, -2.846], [-4.718, 11.804, -2.846], [0.0, 9.08, -2.846], [-3.145, 9.08, -2.846], [1.573, 6.356, -2.846], [-1.573, 6.356, -2.846], [3.145, 3.632, -2.846], [0.0, 3.632, -2.846], [0.0, 10.896, -2.178], [-3.145, 10.896, -2.178], [1.573, 8.172, -2.178], [-1.573, 8.172, -2.178], [3.145, 5.448, -2.178], [0.0, 5.448, -2.178], [0.0, 0.0, -2.178], [1.573, 2.724, -2.178], [0.0, 10.896, -0.286], [-3.145, 10.896, -0.286], [1.573, 8.172, -0.286], [-1.573, 8.172, -0.286], [3.145, 5.448, -0.286], [0.0, 5.448, -0.286], [0.0, 0.0, -0.286], [1.573, 2.724, -0.286], [-1.573, 11.804, 0.286], [-4.718, 11.804, 0.286], [0.0, 9.08, 0.286], [-3.145, 9.08, 0.286], [1.573, 6.356, 0.286], [-1.573, 6.356, 0.286], [3.145, 3.632, 0.286], [0.0, 3.632, 0.286], [-1.573, 11.804, 2.252], [-4.718, 11.804, 2.252], [0.0, 9.08, 2.252], [-3.145, 9.08, 2.252], [1.573, 6.356, 2.252], [-1.573, 6.356, 2.252], [3.145, 3.632, 2.252], [0.0, 3.632, 2.252], [0.0, 10.896, 2.919], [-3.145, 10.896, 2.919], [1.573, 8.172, 2.919], [-1.573, 8.172, 2.919], [3.145, 5.448, 2.919], [0.0, 5.448, 2.919], [0.0, 0.0, 2.919], [1.573, 2.724, 2.919], [0.0, 10.897, 4.815], [-3.145, 10.898, 4.812], [1.574, 8.173, 4.812], [-1.572, 8.174, 4.811], [3.147, 5.447, 4.815], [0.003, 5.447, 4.811], [-0.0, -0.0, 4.816], [1.575, 2.724, 4.812], [-1.576, 11.804, 5.394], [-4.718, 11.804, 5.393], [-0.0, 9.081, 5.384], [-3.145, 9.084, 5.388], [1.573, 6.355, 5.384], [-1.57, 6.357, 5.379], [3.144, 3.629, 5.394], [0.004, 3.63, 5.388], [-1.57, 6.359, 7.336], [-3.143, 9.088, 7.349], [0.007, 3.632, 7.35], [-1.58, 11.804, 7.359], [3.142, 3.627, 7.359], [-0.001, 9.081, 7.345], [1.572, 6.356, 7.345], [1.576, 0.911, 7.356], [-3.142, 5.451, 7.99], [-1.569, 2.723, 8.001], [-4.717, 8.178, 8.001], [-1.576, 8.172, 8.006], [-6.286, 10.9, 8.021], [-0.002, 5.447, 8.007], [-3.152, 10.898, 8.044], [1.57, 2.719, 8.044], [-1.566, 2.742, 9.883], [-4.699, 8.169, 9.882], [-3.127, 5.458, 9.879], [0.022, 0.014, 9.904], [-1.573, 8.158, 9.903], [-0.012, 5.457, 9.905], [-3.164, 10.886, 9.951], [1.555, 2.712, 9.95], [1.573, 6.362, 10.417], [0.005, 9.077, 10.415], [3.147, 3.642, 10.444], [-1.564, 11.801, 10.444], [-3.144, 9.069, 10.496], [-0.008, 3.639, 10.495], [-1.573, 6.357, 10.485], [-4.723, 11.801, 10.563], [-1.785, 6.236, 12.405], [3.236, 3.659, 12.579], [-1.502, 11.872, 12.58], [1.597, 6.44, 12.609], [0.076, 9.054, 12.605], [-2.927, 8.728, 12.719], [-0.188, 4.001, 12.717], [-4.731, 11.801, 12.955], [-2.959, 5.562, 14.531], [-4.749, 9.383, 14.653], [-0.542, 2.095, 14.65], [-0.676, 6.875, 14.672], [-2.504, 10.659, 15.013], [1.684, 3.406, 15.016], [-2.517, 8.271, 16.026], [-0.391, 4.587, 16.03], [-4.551, 11.906, 16.03], [-0.028, 9.563, 16.0], [1.973, 6.098, 16.001], [-2.095, 13.322, 16.032], [-2.132, 6.038, 17.258], [-0.102, 2.37, 17.321], [-4.292, 9.629, 17.321], [-1.516, 8.826, 18.513], [0.59, 5.18, 18.513], [-3.601, 12.456, 18.526], [-3.856, 7.438, 18.615], [-1.778, 3.845, 18.616], [-5.958, 11.092, 18.646], [-1.451, 6.43, 19.783], [0.645, 2.804, 19.81], [-3.547, 10.064, 19.81], [0.917, 7.798, 19.901], [3.006, 4.175, 19.932], [-1.176, 11.42, 19.929], [-1.082, 4.236, 21.12], [-5.27, 11.494, 21.128], [-3.162, 7.851, 21.115], [-0.513, 6.97, 22.378], [1.581, 3.341, 22.423], [-2.618, 10.612, 22.419], [-2.788, 5.657, 22.543], [-0.728, 2.039, 22.499], [-4.895, 9.259, 22.49]]}, "structure_relaxed_in_r2scan": {"lattice_angstrom": [[4.718, 2.724, 0.0], [-6.291, 10.896, 0.0], [-1.183, 4.731, 38.849]], "species": ["In", "Ni", "In", "In", "Ni", "Ni", "In", "In", "In", "In", "In", "In", "Ni", "Al", "Al", "Al", "N", "N", "Al", "N", "N", "N", "N", "N", "N", "Al", "Al", "Al", "Al", "Ga", "N", "Ga", "Ga", "N", "Ga", "Ga", "N", "N", "Ga", "N", "N", "N", "N", "Ga", "Ga", "Al", "Al", "Al", "Al", "Al", "Al", "Al", "Al", "N", "N", "N", "N", "N", "N", "N", "N", "Ga", "Ga", "Ga", "Ga", "Ga", "Ga", "Ga", "Ga", "N", "N", "N", "N", "N", "N", "N", "N", "Al", "Al", "Al", "Al", "Al", "Al", "Al", "Al", "N", "N", "N", "N", "N", "N", "N", "N", "Ga", "Ga", "Ga", "Ga", "Ga", "Ga", "Ga", "Ga", "N", "N", "N", "N", "N", "N", "N", "N", "Al", "Al", "Al", "Al", "Al", "Al", "Al", "Al", "N", "N", "N", "N", "N", "N", "N", "N", "Ga", "Ga", "Ga", "Ga", "Ga", "Ga", "Ga", "Ga", "N", "N", "N", "N", "N", "N", "N", "N", "Al", "Al", "Al", "Al", "Al", "Al", "Al", "Al", "N", "N", "N", "N", "N", "N", "N", "N", "Ni", "In", "In", "In", "In", "In", "In", "In", "Ni", "Ni", "Ni", "In", "In", "In", "Ni", "Ni", "Ni", "In", "In", "In", "In", "In", "In", "In", "In", "In", "Ni", "Ni", "Ni", "Ni", "Ni", "Ni", "In", "In", "In", "In", "In", "In", "In", "In", "In", "Ni", "Ni", "Ni"], "cartesian_positions_angstrom": [[1.052, 4.844, -15.253], [-3.434, 7.137, -15.261], [-1.0, 8.542, -15.314], [-3.175, 12.168, -15.247], [-1.371, 3.497, -15.233], [-5.556, 10.744, -15.225], [1.562, 7.498, -13.786], [-0.618, 11.284, -13.775], [3.71, 3.998, -13.645], [-2.392, 7.732, -12.968], [-0.332, 4.105, -12.876], [-4.498, 11.352, -12.865], [0.027, 9.129, -12.615], [-3.198, 5.495, -10.593], [-4.706, 8.104, -10.591], [3.191, 5.478, -10.503], [0.032, 3.611, -9.82], [-4.719, 11.838, -9.809], [-1.529, 8.2, -10.442], [1.576, 6.364, -10.006], [0.006, 9.083, -9.81], [-1.574, 6.347, -9.948], [-1.566, 11.803, -10.0], [3.166, 3.642, -9.959], [-3.157, 9.086, -9.946], [1.582, 2.723, -10.452], [-0.01, 5.403, -10.493], [-6.238, 10.92, -10.493], [-3.189, 10.912, -10.491], [1.574, 6.366, -7.982], [0.008, 5.465, -7.291], [0.005, 9.082, -7.882], [-1.577, 6.35, -7.961], [1.595, 2.738, -7.246], [-3.153, 9.08, -7.959], [3.154, 3.637, -7.941], [-3.126, 10.893, -7.286], [-0.005, -0.01, -7.284], [-1.564, 11.8, -7.978], [-1.588, 8.163, -7.284], [-3.132, 5.436, -7.278], [3.135, 5.45, -7.287], [-0.003, 10.913, -7.277], [0.013, 3.63, -7.881], [1.578, 0.92, -7.874], [0.0, 10.904, -5.378], [-3.135, 10.893, -5.382], [1.58, 8.168, -5.379], [-1.578, 8.169, -5.383], [3.14, 5.45, -5.381], [0.003, 5.458, -5.385], [-0.002, -0.005, -5.379], [1.581, 2.73, -5.36], [-1.572, 11.805, -4.809], [-4.715, 11.801, -4.819], [0.001, 9.08, -4.823], [-3.144, 9.081, -4.812], [1.574, 6.356, -4.81], [-1.571, 6.356, -4.813], [3.153, 3.637, -4.808], [-0.001, 3.637, -4.819], [-1.573, 11.804, -2.846], [-4.718, 11.804, -2.846], [0.0, 9.08, -2.846], [-3.145, 9.08, -2.846], [1.573, 6.356, -2.846], [-1.573, 6.356, -2.846], [3.145, 3.632, -2.846], [0.0, 3.632, -2.846], [0.0, 10.896, -2.178], [-3.145, 10.896, -2.178], [1.573, 8.172, -2.178], [-1.573, 8.172, -2.178], [3.145, 5.448, -2.178], [0.0, 5.448, -2.178], [0.0, 0.0, -2.178], [1.573, 2.724, -2.178], [0.0, 10.896, -0.286], [-3.145, 10.896, -0.286], [1.573, 8.172, -0.286], [-1.573, 8.172, -0.286], [3.145, 5.448, -0.286], [0.0, 5.448, -0.286], [0.0, 0.0, -0.286], [1.573, 2.724, -0.286], [-1.573, 11.804, 0.286], [-4.718, 11.804, 0.286], [0.0, 9.08, 0.286], [-3.145, 9.08, 0.286], [1.573, 6.356, 0.286], [-1.573, 6.356, 0.286], [3.145, 3.632, 0.286], [0.0, 3.632, 0.286], [-1.573, 11.804, 2.252], [-4.718, 11.804, 2.252], [0.0, 9.08, 2.252], [-3.145, 9.08, 2.252], [1.573, 6.356, 2.252], [-1.573, 6.356, 2.252], [3.145, 3.632, 2.252], [0.0, 3.632, 2.252], [0.0, 10.896, 2.919], [-3.145, 10.896, 2.919], [1.573, 8.172, 2.919], [-1.573, 8.172, 2.919], [3.145, 5.448, 2.919], [0.0, 5.448, 2.919], [0.0, 0.0, 2.919], [1.573, 2.724, 2.919], [-0.0, 10.898, 4.821], [-3.145, 10.897, 4.818], [1.574, 8.173, 4.817], [-1.572, 8.174, 4.817], [3.147, 5.447, 4.821], [0.002, 5.448, 4.817], [-0.001, -0.0, 4.821], [1.574, 2.724, 4.818], [-1.575, 11.805, 5.389], [-4.717, 11.805, 5.386], [0.001, 9.082, 5.379], [-3.144, 9.084, 5.383], [1.574, 6.356, 5.379], [-1.57, 6.358, 5.375], [3.145, 3.63, 5.389], [0.004, 3.631, 5.383], [-1.567, 6.36, 7.342], [-3.14, 9.087, 7.352], [0.008, 3.634, 7.353], [-1.578, 11.804, 7.361], [3.142, 3.628, 7.361], [0.002, 9.08, 7.348], [1.574, 6.358, 7.348], [1.576, 0.91, 7.355], [-3.138, 5.452, 7.986], [-1.568, 2.725, 7.99], [-4.715, 8.176, 7.99], [-1.571, 8.174, 7.998], [-6.286, 10.899, 8.009], [0.002, 5.45, 7.998], [-3.152, 10.898, 8.03], [1.571, 2.718, 8.029], [-1.566, 2.744, 9.882], [-4.698, 8.169, 9.882], [-3.121, 5.462, 9.887], [0.018, 0.011, 9.904], [-1.566, 8.161, 9.907], [-0.006, 5.46, 9.907], [-3.167, 10.886, 9.945], [1.553, 2.711, 9.944], [1.58, 6.366, 10.413], [0.012, 9.082, 10.413], [3.145, 3.642, 10.424], [-1.565, 11.8, 10.423], [-3.139, 9.07, 10.474], [-0.006, 3.644, 10.474], [-1.566, 6.36, 10.467], [-4.728, 11.799, 10.552], [-1.74, 6.261, 12.41], [3.196, 3.642, 12.564], [-1.539, 11.843, 12.564], [1.611, 6.433, 12.615], [0.083, 9.075, 12.614], [-2.916, 8.739, 12.707], [-0.18, 4.004, 12.705], [-4.732, 11.798, 12.965], [-2.958, 5.559, 14.529], [-4.763, 9.343, 14.609], [-0.585, 2.105, 14.609], [-0.664, 6.884, 14.686], [-2.522, 10.649, 15.001], [1.667, 3.393, 15.001], [-2.539, 8.253, 16.001], [-0.416, 4.577, 16.002], [-4.551, 11.905, 16.049], [-0.053, 9.552, 15.998], [1.952, 6.08, 15.999], [-2.1, 13.32, 15.988], [-2.15, 6.027, 17.229], [-0.115, 2.368, 17.275], [-4.301, 9.62, 17.274], [-1.524, 8.812, 18.504], [0.576, 5.177, 18.505], [-3.608, 12.45, 18.509], [-3.861, 7.449, 18.586], [-1.773, 3.835, 18.587], [-5.965, 11.088, 18.603], [-1.473, 6.416, 19.74], [0.608, 2.8, 19.771], [-3.567, 10.031, 19.771], [0.915, 7.796, 19.862], [2.999, 4.168, 19.882], [-1.187, 11.416, 19.879], [-1.106, 4.244, 21.097], [-5.256, 11.5, 21.086], [-3.17, 7.822, 21.094], [-0.518, 6.968, 22.326], [1.582, 3.356, 22.366], [-2.599, 10.598, 22.362], [-2.8, 5.652, 22.544], [-0.732, 2.042, 22.425], [-4.895, 9.248, 22.418]]}}, {"contact_face": "(10-10)", "contact_strains_percent": [3.1, -4.4], "area_angstrom2": 68.5, "formula": "Al40Ga32In31N72Ni18", "electron_barrier_eV": 2.59, "hole_barrier_eV": 1.59, "interface_energy_J_per_m2": 2.22, "rough_electron_barrier_at_the_opposite_face_eV": 1.14, "k_mesh": [6, 2, 1], "largest_force_eV_per_angstrom": 0.032, "relaxation_settled": true, "thickest_mixed_layer_angstrom": 0.0, "contact_atoms": 49, "contact_atoms_over_3.6_angstrom_from_the_semiconductors": 31, "structure_from_the_learned_potential": {"lattice_angstrom": [[4.718, 2.724, 0.0], [-6.291, 10.896, 0.0], [-4.722, 3.569, 36.339]], "species": ["In", "In", "In", "In", "Ni", "Ni", "In", "In", "Ni", "In", "In", "In", "Ni", "Ni", "Al", "Al", "Al", "Al", "Al", "N", "N", "N", "N", "N", "N", "N", "N", "Al", "Al", "Al", "Ga", "Ga", "Ga", "Ga", "Ga", "N", "N", "Ga", "Ga", "N", "N", "N", "N", "N", "N", "Ga", "Al", "Al", "Al", "Al", "Al", "Al", "Al", "Al", "N", "N", "N", "N", "N", "N", "N", "N", "Ga", "Ga", "Ga", "Ga", "Ga", "Ga", "Ga", "Ga", "N", "N", "N", "N", "N", "N", "N", "N", "Al", "Al", "Al", "Al", "Al", "Al", "Al", "Al", "N", "N", "N", "N", "N", "N", "N", "N", "Ga", "Ga", "Ga", "Ga", "Ga", "Ga", "Ga", "Ga", "N", "N", "N", "N", "N", "N", "N", "N", "Al", "Al", "Al", "Al", "Al", "Al", "Al", "Al", "N", "N", "N", "N", "N", "N", "N", "N", "Ga", "Ga", "Ga", "Ga", "Ga", "Ga", "Ga", "Ga", "N", "N", "N", "N", "N", "N", "N", "N", "Al", "Al", "Al", "Al", "Al", "Al", "Al", "Al", "N", "N", "N", "N", "N", "N", "N", "N", "In", "Ni", "In", "In", "In", "In", "In", "In", "Ni", "Ni", "In", "In", "Ni", "In", "Ni", "Ni", "Ni", "In", "In", "In", "In", "In", "In", "In", "In", "In", "Ni", "Ni", "Ni", "Ni", "Ni", "Ni", "In", "In", "In"], "cartesian_positions_angstrom": [[0.477, 8.825, -15.118], [-1.54, 12.388, -15.138], [2.648, 5.204, -15.112], [-2.069, 9.738, -13.711], [-2.45, 4.746, -13.864], [-0.288, 1.0, -13.903], [0.181, 5.984, -13.542], [2.103, 2.653, -13.574], [-4.6, 8.268, -13.417], [-4.568, 10.767, -12.89], [-2.42, 7.064, -12.891], [-0.575, 3.32, -12.755], [-0.01, 8.454, -12.555], [-2.154, 12.156, -12.576], [-4.708, 8.176, -10.706], [4.678, 2.695, -10.51], [1.536, 8.147, -10.524], [-1.524, 8.179, -10.447], [-3.112, 10.934, -10.455], [0.034, 3.646, -9.802], [-1.53, 11.79, -9.915], [0.015, 9.118, -9.923], [-3.134, 9.087, -10.006], [-1.586, 6.325, -9.939], [-4.75, 11.804, -9.939], [1.567, 6.35, -9.909], [3.139, 3.626, -9.905], [0.005, 5.434, -10.411], [1.569, 2.729, -10.416], [-1.551, 2.733, -10.327], [-3.154, 9.074, -7.98], [-1.553, 11.792, -7.923], [0.003, 9.1, -7.926], [-1.583, 6.351, -7.919], [-4.725, 11.796, -7.918], [-0.006, 5.463, -7.268], [1.585, 2.708, -7.266], [3.151, 3.619, -7.89], [1.566, 6.365, -7.892], [-1.579, 2.719, -7.278], [-3.143, 10.888, -7.317], [-1.577, 8.176, -7.32], [-4.703, 8.178, -7.286], [1.567, 8.178, -7.285], [-1.568, 13.609, -7.285], [0.015, 3.638, -7.833], [0.007, 10.898, -5.374], [-3.141, 10.889, -5.388], [1.57, 8.178, -5.369], [-1.575, 8.177, -5.39], [3.143, 5.445, -5.361], [-0.003, 5.457, -5.357], [0.006, -0.008, -5.369], [1.581, 2.714, -5.356], [-1.573, 11.798, -4.828], [-4.714, 11.795, -4.823], [-0.004, 9.08, -4.828], [-3.142, 9.08, -4.826], [1.573, 6.36, -4.82], [-1.577, 6.362, -4.824], [3.15, 3.629, -4.82], [0.002, 3.632, -4.826], [-1.573, 11.804, -2.846], [-4.718, 11.804, -2.846], [0.0, 9.08, -2.846], [-3.145, 9.08, -2.846], [1.573, 6.356, -2.846], [-1.573, 6.356, -2.846], [3.145, 3.632, -2.846], [0.0, 3.632, -2.846], [0.0, 10.896, -2.178], [-3.145, 10.896, -2.178], [1.573, 8.172, -2.178], [-1.573, 8.172, -2.178], [3.145, 5.448, -2.178], [0.0, 5.448, -2.178], [0.0, 0.0, -2.178], [1.573, 2.724, -2.178], [0.0, 10.896, -0.286], [-3.145, 10.896, -0.286], [1.573, 8.172, -0.286], [-1.573, 8.172, -0.286], [3.145, 5.448, -0.286], [0.0, 5.448, -0.286], [0.0, 0.0, -0.286], [1.573, 2.724, -0.286], [-1.573, 11.804, 0.286], [-4.718, 11.804, 0.286], [0.0, 9.08, 0.286], [-3.145, 9.08, 0.286], [1.573, 6.356, 0.286], [-1.573, 6.356, 0.286], [3.145, 3.632, 0.286], [0.0, 3.632, 0.286], [-1.573, 11.804, 2.252], [-4.718, 11.804, 2.252], [0.0, 9.08, 2.252], [-3.145, 9.08, 2.252], [1.573, 6.356, 2.252], [-1.573, 6.356, 2.252], [3.145, 3.632, 2.252], [0.0, 3.632, 2.252], [0.0, 10.896, 2.919], [-3.145, 10.896, 2.919], [1.573, 8.172, 2.919], [-1.573, 8.172, 2.919], [3.145, 5.448, 2.919], [0.0, 5.448, 2.919], [0.0, 0.0, 2.919], [1.573, 2.724, 2.919], [0.0, 10.898, 4.818], [-3.145, 10.896, 4.819], [1.574, 8.179, 4.812], [-1.572, 8.178, 4.814], [3.148, 5.446, 4.816], [0.002, 5.45, 4.804], [0.003, -0.008, 4.813], [1.572, 2.719, 4.808], [-1.574, 11.799, 5.409], [-4.72, 11.799, 5.398], [-0.003, 9.086, 5.394], [-3.148, 9.082, 5.403], [1.57, 6.361, 5.368], [-1.568, 6.362, 5.382], [3.146, 3.617, 5.376], [0.007, 3.636, 5.378], [3.139, 3.595, 7.328], [1.567, 6.366, 7.322], [-1.555, 6.372, 7.341], [0.011, 3.648, 7.338], [-0.002, 9.092, 7.358], [-4.726, 11.8, 7.364], [-3.148, 9.084, 7.371], [-1.576, 11.795, 7.38], [3.146, 5.426, 7.904], [-3.132, 5.462, 7.976], [0.01, 5.464, 8.021], [-1.572, 8.18, 8.033], [1.559, 2.717, 8.032], [-1.576, 13.614, 8.04], [-3.157, 10.897, 8.057], [-4.716, 8.176, 8.055], [3.148, 5.408, 9.746], [-3.1, 5.459, 9.85], [-1.569, 8.166, 9.934], [-0.003, 0.007, 9.935], [1.502, 2.72, 9.941], [-4.69, 8.169, 9.956], [-3.176, 10.892, 9.959], [0.04, 5.47, 9.94], [1.656, 6.372, 10.401], [-0.087, 3.638, 10.426], [3.105, 3.631, 10.432], [0.036, 9.058, 10.457], [-1.572, 11.797, 10.491], [-1.555, 6.358, 10.52], [-3.132, 9.085, 10.542], [1.55, 0.916, 10.559], [-1.631, 3.991, 12.127], [-1.588, 6.564, 12.514], [0.248, 8.599, 12.565], [3.001, 3.625, 12.603], [-1.688, 11.834, 12.625], [-2.83, 8.844, 12.798], [1.502, 1.04, 12.912], [0.429, 5.348, 13.614], [-2.532, 10.82, 14.783], [-0.421, 7.446, 14.823], [-2.629, 6.041, 14.869], [-0.568, 2.417, 14.857], [1.774, 3.608, 14.894], [-4.787, 9.564, 14.971], [-0.601, 4.745, 16.133], [-2.751, 8.392, 16.143], [1.451, 1.097, 16.018], [1.698, 6.145, 16.24], [-0.432, 9.685, 16.16], [3.755, 2.415, 16.118], [-1.005, 6.965, 17.434], [-3.071, 10.625, 17.423], [1.125, 3.305, 17.415], [-1.612, 4.19, 18.68], [-3.722, 7.824, 18.646], [0.476, 0.515, 18.598], [0.743, 5.527, 18.723], [-1.355, 9.189, 18.742], [2.834, 1.899, 18.766], [-1.674, 6.578, 19.981], [-3.763, 10.206, 19.952], [0.396, 2.897, 19.892], [0.703, 7.942, 20.064], [-1.39, 11.591, 20.099], [2.776, 4.272, 20.047]]}, "structure_relaxed_in_r2scan": {"lattice_angstrom": [[4.718, 2.724, 0.0], [-6.291, 10.896, 0.0], [-4.718, 3.517, 36.339]], "species": ["In", "In", "In", "In", "Ni", "Ni", "In", "In", "Ni", "In", "In", "In", "Ni", "Ni", "Al", "Al", "Al", "Al", "Al", "N", "N", "N", "N", "N", "N", "N", "N", "Al", "Al", "Al", "Ga", "Ga", "Ga", "Ga", "Ga", "N", "N", "Ga", "Ga", "N", "N", "N", "N", "N", "N", "Ga", "Al", "Al", "Al", "Al", "Al", "Al", "Al", "Al", "N", "N", "N", "N", "N", "N", "N", "N", "Ga", "Ga", "Ga", "Ga", "Ga", "Ga", "Ga", "Ga", "N", "N", "N", "N", "N", "N", "N", "N", "Al", "Al", "Al", "Al", "Al", "Al", "Al", "Al", "N", "N", "N", "N", "N", "N", "N", "N", "Ga", "Ga", "Ga", "Ga", "Ga", "Ga", "Ga", "Ga", "N", "N", "N", "N", "N", "N", "N", "N", "Al", "Al", "Al", "Al", "Al", "Al", "Al", "Al", "N", "N", "N", "N", "N", "N", "N", "N", "Ga", "Ga", "Ga", "Ga", "Ga", "Ga", "Ga", "Ga", "N", "N", "N", "N", "N", "N", "N", "N", "Al", "Al", "Al", "Al", "Al", "Al", "Al", "Al", "N", "N", "N", "N", "N", "N", "N", "N", "In", "Ni", "In", "In", "In", "In", "In", "In", "Ni", "Ni", "In", "In", "Ni", "In", "Ni", "Ni", "Ni", "In", "In", "In", "In", "In", "In", "In", "In", "In", "Ni", "Ni", "Ni", "Ni", "Ni", "Ni", "In", "In", "In"], "cartesian_positions_angstrom": [[0.446, 8.849, -15.15], [-1.548, 12.402, -15.156], [2.622, 5.216, -15.126], [-2.095, 9.746, -13.772], [-2.461, 4.766, -13.95], [-0.293, 1.03, -13.954], [0.166, 6.021, -13.53], [2.094, 2.644, -13.602], [-4.628, 8.277, -13.414], [-4.598, 10.768, -12.896], [-2.452, 7.067, -12.911], [-0.573, 3.362, -12.794], [-0.042, 8.462, -12.597], [-2.194, 12.159, -12.614], [-4.711, 8.174, -10.694], [4.678, 2.682, -10.54], [1.521, 8.157, -10.553], [-1.517, 8.172, -10.485], [-3.114, 10.946, -10.488], [0.039, 3.646, -9.791], [-1.531, 11.788, -9.893], [0.011, 9.12, -9.897], [-3.13, 9.09, -10.002], [-1.58, 6.323, -9.933], [-4.748, 11.81, -9.928], [1.575, 6.352, -9.914], [3.146, 3.638, -9.909], [0.01, 5.429, -10.45], [1.573, 2.736, -10.437], [-1.535, 2.746, -10.398], [-3.153, 9.075, -8.002], [-1.556, 11.791, -7.937], [0.001, 9.096, -7.939], [-1.581, 6.348, -7.946], [-4.726, 11.797, -7.94], [-0.003, 5.466, -7.26], [1.59, 2.709, -7.257], [3.152, 3.625, -7.92], [1.57, 6.363, -7.925], [-1.578, 2.72, -7.269], [-3.146, 10.885, -7.305], [-1.581, 8.173, -7.308], [-4.702, 8.178, -7.277], [1.569, 8.174, -7.279], [-1.571, 13.612, -7.278], [0.017, 3.639, -7.853], [0.006, 10.898, -5.382], [-3.144, 10.888, -5.395], [1.571, 8.175, -5.379], [-1.578, 8.175, -5.397], [3.142, 5.446, -5.368], [-0.002, 5.458, -5.366], [0.003, -0.006, -5.378], [1.581, 2.715, -5.364], [-1.574, 11.799, -4.819], [-4.714, 11.796, -4.813], [-0.004, 9.079, -4.819], [-3.143, 9.08, -4.815], [1.574, 6.359, -4.809], [-1.577, 6.361, -4.814], [3.15, 3.63, -4.808], [0.002, 3.632, -4.815], [-1.573, 11.804, -2.846], [-4.718, 11.804, -2.846], [0.0, 9.08, -2.846], [-3.145, 9.08, -2.846], [1.573, 6.356, -2.846], [-1.573, 6.356, -2.846], [3.145, 3.632, -2.846], [0.0, 3.632, -2.846], [0.0, 10.896, -2.178], [-3.145, 10.896, -2.178], [1.573, 8.172, -2.178], [-1.573, 8.172, -2.178], [3.145, 5.448, -2.178], [0.0, 5.448, -2.178], [0.0, 0.0, -2.178], [1.573, 2.724, -2.178], [0.0, 10.896, -0.286], [-3.145, 10.896, -0.286], [1.573, 8.172, -0.286], [-1.573, 8.172, -0.286], [3.145, 5.448, -0.286], [0.0, 5.448, -0.286], [0.0, 0.0, -0.286], [1.573, 2.724, -0.286], [-1.573, 11.804, 0.286], [-4.718, 11.804, 0.286], [0.0, 9.08, 0.286], [-3.145, 9.08, 0.286], [1.573, 6.356, 0.286], [-1.573, 6.356, 0.286], [3.145, 3.632, 0.286], [0.0, 3.632, 0.286], [-1.573, 11.804, 2.252], [-4.718, 11.804, 2.252], [0.0, 9.08, 2.252], [-3.145, 9.08, 2.252], [1.573, 6.356, 2.252], [-1.573, 6.356, 2.252], [3.145, 3.632, 2.252], [0.0, 3.632, 2.252], [0.0, 10.896, 2.919], [-3.145, 10.896, 2.919], [1.573, 8.172, 2.919], [-1.573, 8.172, 2.919], [3.145, 5.448, 2.919], [0.0, 5.448, 2.919], [0.0, 0.0, 2.919], [1.573, 2.724, 2.919], [-0.001, 10.9, 4.823], [-3.146, 10.898, 4.824], [1.572, 8.178, 4.817], [-1.574, 8.178, 4.819], [3.147, 5.447, 4.823], [0.0, 5.452, 4.81], [0.001, -0.005, 4.819], [1.571, 2.721, 4.813], [-1.574, 11.803, 5.401], [-4.721, 11.802, 5.392], [-0.002, 9.086, 5.385], [-3.147, 9.084, 5.394], [1.57, 6.361, 5.365], [-1.569, 6.363, 5.376], [3.145, 3.619, 5.373], [0.006, 3.638, 5.374], [3.139, 3.597, 7.334], [1.564, 6.366, 7.326], [-1.559, 6.372, 7.343], [0.011, 3.649, 7.344], [-0.003, 9.092, 7.356], [-4.724, 11.806, 7.365], [-3.147, 9.089, 7.369], [-1.575, 11.801, 7.38], [3.145, 5.429, 7.898], [-3.135, 5.462, 7.967], [0.006, 5.465, 8.01], [-1.574, 8.181, 8.016], [1.56, 2.721, 8.027], [-1.572, 13.62, 8.031], [-3.156, 10.903, 8.042], [-4.714, 8.177, 8.031], [3.148, 5.411, 9.75], [-3.112, 5.46, 9.852], [-1.573, 8.169, 9.928], [0.004, 0.009, 9.936], [1.503, 2.728, 9.952], [-4.689, 8.169, 9.938], [-3.171, 10.898, 9.956], [0.028, 5.468, 9.941], [1.646, 6.369, 10.389], [-0.088, 3.641, 10.423], [3.114, 3.632, 10.422], [0.026, 9.062, 10.435], [-1.565, 11.799, 10.465], [-1.566, 6.364, 10.494], [-3.132, 9.091, 10.512], [1.559, 0.922, 10.558], [-1.68, 3.976, 12.14], [-1.612, 6.543, 12.495], [0.197, 8.698, 12.58], [3.066, 3.623, 12.597], [-1.609, 11.813, 12.606], [-2.892, 8.818, 12.785], [1.534, 1.035, 12.932], [0.408, 5.337, 13.591], [-2.55, 10.783, 14.706], [-0.394, 7.434, 14.803], [-2.626, 6.02, 14.877], [-0.561, 2.379, 14.883], [1.754, 3.595, 14.839], [-4.795, 9.54, 15.018], [-0.589, 4.73, 16.105], [-2.736, 8.369, 16.137], [1.445, 1.051, 16.067], [1.701, 6.124, 16.211], [-0.422, 9.662, 16.16], [3.733, 2.392, 16.074], [-0.998, 6.945, 17.41], [-3.037, 10.61, 17.394], [1.126, 3.284, 17.375], [-1.621, 4.168, 18.656], [-3.723, 7.799, 18.633], [0.468, 0.482, 18.57], [0.73, 5.492, 18.697], [-1.359, 9.16, 18.723], [2.82, 1.872, 18.744], [-1.652, 6.561, 19.951], [-3.734, 10.192, 19.902], [0.392, 2.884, 19.83], [0.71, 7.914, 20.044], [-1.38, 11.586, 20.085], [2.766, 4.243, 20.011]]}}, {"contact_face": "(0001)", "contact_strains_percent": [-5.1, -5.1], "area_angstrom2": 60.0, "formula": "Al35Ga28In31N63Ni16", "electron_barrier_eV": 2.52, "hole_barrier_eV": 1.67, "interface_energy_J_per_m2": 1.98, "rough_electron_barrier_at_the_opposite_face_eV": 0.95, "k_mesh": [4, 4, 1], "largest_force_eV_per_angstrom": 0.07, "relaxation_settled": true, "thickest_mixed_layer_angstrom": 0.0, "contact_atoms": 47, "contact_atoms_over_3.6_angstrom_from_the_semiconductors": 36, "structure_from_the_learned_potential": {"lattice_angstrom": [[6.291, 5.448, 0.0], [-7.864, 2.724, 0.0], [1.341, -2.587, 38.011]], "species": ["Ni", "Ni", "Ni", "Ni", "In", "In", "In", "In", "In", "In", "In", "In", "Al", "Al", "Al", "N", "N", "N", "N", "N", "N", "N", "Al", "Al", "Al", "Al", "Ga", "Ga", "Ga", "N", "N", "N", "Ga", "Ga", "Ga", "N", "N", "N", "N", "Ga", "Al", "Al", "Al", "Al", "Al", "Al", "Al", "N", "N", "N", "N", "N", "N", "N", "Ga", "Ga", "Ga", "Ga", "Ga", "Ga", "Ga", "N", "N", "N", "N", "N", "N", "N", "Al", "Al", "Al", "Al", "Al", "Al", "Al", "N", "N", "N", "N", "N", "N", "N", "Ga", "Ga", "Ga", "Ga", "Ga", "Ga", "Ga", "N", "N", "N", "N", "N", "N", "N", "Al", "Al", "Al", "Al", "Al", "Al", "Al", "N", "N", "N", "N", "N", "N", "N", "Ga", "Ga", "Ga", "Ga", "Ga", "Ga", "Ga", "N", "N", "N", "N", "N", "N", "N", "Al", "Al", "Al", "Al", "Al", "Al", "Al", "N", "N", "N", "N", "N", "N", "N", "In", "In", "In", "In", "In", "In", "In", "Ni", "Ni", "Ni", "Ni", "In", "In", "In", "In", "Ni", "Ni", "Ni", "Ni", "In", "In", "In", "In", "In", "In", "In", "In", "Ni", "Ni", "Ni", "Ni", "In", "In", "In", "In"], "cartesian_positions_angstrom": [[3.964, 4.076, -15.773], [0.005, 5.447, -15.759], [0.792, 1.375, -15.796], [-3.152, 2.706, -15.801], [-1.566, 7.312, -14.721], [-4.706, 4.528, -14.746], [2.41, 5.887, -14.729], [-0.819, 3.141, -14.726], [0.012, 5.438, -13.129], [-3.187, 2.716, -13.006], [0.827, 1.408, -13.01], [3.957, 4.04, -13.011], [0.004, 5.446, -10.472], [-4.648, 2.721, -10.434], [0.038, 0.039, -10.466], [3.087, 3.607, -9.867], [1.61, 6.343, -9.953], [-6.237, 3.589, -9.866], [-1.576, 6.39, -9.954], [-0.027, 3.606, -9.953], [-1.569, 0.906, -9.957], [-3.133, 3.696, -9.868], [1.539, 2.666, -10.434], [3.166, 5.397, -10.462], [-3.173, 5.507, -10.438], [-1.624, 2.732, -10.466], [1.584, 6.354, -7.927], [-6.274, 3.62, -7.883], [-1.574, 6.366, -7.929], [1.558, 2.717, -7.278], [3.15, 5.448, -7.293], [-3.14, 5.465, -7.278], [-0.006, 3.624, -7.928], [-1.571, 0.908, -7.919], [-3.141, 3.65, -7.884], [-1.572, 2.72, -7.292], [0.002, 5.448, -7.316], [-7.865, 2.726, -7.292], [-4.703, 2.713, -7.277], [3.13, 3.624, -7.883], [-4.713, 2.719, -5.363], [-3.141, 5.452, -5.363], [-1.569, 2.723, -5.37], [0.002, 5.448, -5.382], [0.0, -0.001, -5.371], [1.569, 2.723, -5.363], [3.148, 5.45, -5.371], [-6.29, 3.629, -4.826], [3.144, 3.632, -4.826], [-3.143, 3.632, -4.826], [-1.568, 6.356, -4.827], [-1.572, 0.907, -4.826], [-0.001, 3.635, -4.827], [1.572, 6.351, -4.827], [-6.291, 3.632, -2.846], [3.145, 3.632, -2.846], [-3.145, 3.632, -2.846], [-1.573, 6.356, -2.846], [-1.573, 0.908, -2.846], [0.0, 3.632, -2.846], [1.573, 6.356, -2.846], [-4.718, 2.724, -2.178], [-3.145, 5.448, -2.178], [-1.573, 2.724, -2.178], [0.0, 5.448, -2.178], [0.0, 0.0, -2.178], [1.573, 2.724, -2.178], [3.145, 5.448, -2.178], [-4.718, 2.724, -0.286], [-3.145, 5.448, -0.286], [-1.573, 2.724, -0.286], [0.0, 5.448, -0.286], [0.0, 0.0, -0.286], [1.573, 2.724, -0.286], [3.145, 5.448, -0.286], [-6.291, 3.632, 0.286], [3.145, 3.632, 0.286], [-3.145, 3.632, 0.286], [-1.573, 6.356, 0.286], [-1.573, 0.908, 0.286], [0.0, 3.632, 0.286], [1.573, 6.356, 0.286], [-6.291, 3.632, 2.252], [3.145, 3.632, 2.252], [-3.145, 3.632, 2.252], [-1.573, 6.356, 2.252], [-1.573, 0.908, 2.252], [0.0, 3.632, 2.252], [1.573, 6.356, 2.252], [-4.718, 2.724, 2.919], [-3.145, 5.448, 2.919], [-1.573, 2.724, 2.919], [0.0, 5.448, 2.919], [0.0, 0.0, 2.919], [1.573, 2.724, 2.919], [3.145, 5.448, 2.919], [-4.717, 2.725, 4.811], [-3.144, 5.448, 4.812], [-1.571, 2.724, 4.811], [0.001, 5.449, 4.813], [0.001, 0.0, 4.811], [1.574, 2.724, 4.812], [3.147, 5.448, 4.813], [-6.291, 3.631, 5.389], [3.146, 3.63, 5.389], [-3.145, 3.631, 5.389], [-1.573, 6.356, 5.388], [-1.571, 0.908, 5.388], [0.0, 3.632, 5.39], [1.574, 6.357, 5.388], [1.576, 6.361, 7.347], [-1.575, 6.36, 7.348], [-6.292, 3.632, 7.348], [-0.002, 3.631, 7.35], [-3.146, 3.632, 7.349], [3.146, 3.627, 7.349], [-1.569, 0.911, 7.347], [3.148, 5.446, 8.003], [0.001, 5.452, 8.006], [-1.576, 2.726, 8.019], [1.57, 2.722, 8.02], [-3.142, 5.446, 8.018], [-7.863, 2.727, 8.021], [-4.72, 2.728, 8.023], [-0.004, 5.458, 9.887], [3.166, 5.438, 9.887], [1.576, 2.724, 9.91], [-1.588, 2.719, 9.914], [-3.139, 5.438, 9.91], [-0.007, 0.007, 9.913], [-4.713, 2.74, 9.915], [-0.006, 3.644, 10.458], [3.149, 3.626, 10.459], [1.586, 6.351, 10.443], [-1.579, 0.915, 10.481], [-1.565, 6.361, 10.473], [-6.294, 3.633, 10.503], [-3.151, 3.625, 10.504], [-0.073, 3.706, 12.633], [1.724, 6.363, 12.593], [3.224, 3.581, 12.671], [-6.401, 3.637, 12.715], [-1.6, 6.378, 12.694], [-3.05, 3.744, 12.79], [-1.601, 0.827, 12.765], [0.246, 7.082, 14.367], [1.459, 2.894, 14.361], [-3.359, 1.974, 14.719], [-0.207, 4.735, 15.185], [-4.994, 3.809, 15.585], [-0.917, 2.264, 15.529], [-1.915, 6.592, 15.747], [2.296, 5.059, 15.576], [-2.528, 4.154, 16.565], [1.326, 2.894, 16.746], [0.597, 6.87, 16.7], [4.462, 5.643, 16.773], [-3.388, 1.998, 17.688], [0.584, 0.584, 17.72], [-0.258, 4.66, 17.793], [3.731, 3.263, 17.684], [-2.606, 4.202, 19.418], [1.366, 2.848, 19.419], [0.582, 6.955, 19.414], [4.478, 5.595, 19.413], [-3.37, 1.956, 20.556], [0.57, 0.583, 20.538], [-0.234, 4.668, 20.516], [3.714, 3.314, 20.518], [-4.94, 3.782, 21.365], [-0.998, 2.397, 21.348], [-1.795, 6.485, 21.318], [2.121, 5.118, 21.338]]}, "structure_relaxed_in_r2scan": {"lattice_angstrom": [[6.291, 5.448, 0.0], [-7.864, 2.724, 0.0], [1.344, -2.573, 38.066]], "species": ["Ni", "Ni", "Ni", "Ni", "In", "In", "In", "In", "In", "In", "In", "In", "Al", "Al", "Al", "N", "N", "N", "N", "N", "N", "N", "Al", "Al", "Al", "Al", "Ga", "Ga", "Ga", "N", "N", "N", "Ga", "Ga", "Ga", "N", "N", "N", "N", "Ga", "Al", "Al", "Al", "Al", "Al", "Al", "Al", "N", "N", "N", "N", "N", "N", "N", "Ga", "Ga", "Ga", "Ga", "Ga", "Ga", "Ga", "N", "N", "N", "N", "N", "N", "N", "Al", "Al", "Al", "Al", "Al", "Al", "Al", "N", "N", "N", "N", "N", "N", "N", "Ga", "Ga", "Ga", "Ga", "Ga", "Ga", "Ga", "N", "N", "N", "N", "N", "N", "N", "Al", "Al", "Al", "Al", "Al", "Al", "Al", "N", "N", "N", "N", "N", "N", "N", "Ga", "Ga", "Ga", "Ga", "Ga", "Ga", "Ga", "N", "N", "N", "N", "N", "N", "N", "Al", "Al", "Al", "Al", "Al", "Al", "Al", "N", "N", "N", "N", "N", "N", "N", "In", "In", "In", "In", "In", "In", "In", "Ni", "Ni", "Ni", "Ni", "In", "In", "In", "In", "Ni", "Ni", "Ni", "Ni", "In", "In", "In", "In", "In", "In", "In", "In", "Ni", "Ni", "Ni", "Ni", "In", "In", "In", "In"], "cartesian_positions_angstrom": [[3.96, 4.062, -15.76], [0.011, 5.449, -15.753], [0.796, 1.369, -15.795], [-3.15, 2.706, -15.829], [-1.54, 7.315, -14.726], [-4.687, 4.514, -14.701], [2.434, 5.883, -14.728], [-0.815, 3.152, -14.739], [0.016, 5.433, -13.12], [-3.182, 2.658, -12.992], [0.766, 1.437, -12.988], [4.006, 4.057, -12.988], [-0.001, 5.448, -10.49], [-4.641, 2.714, -10.476], [0.034, 0.043, -10.524], [3.074, 3.608, -9.875], [1.605, 6.338, -9.937], [-6.232, 3.587, -9.876], [-1.575, 6.393, -9.938], [-0.036, 3.614, -9.933], [-1.57, 0.906, -9.942], [-3.135, 3.705, -9.873], [1.522, 2.667, -10.481], [3.169, 5.4, -10.526], [-3.178, 5.519, -10.485], [-1.629, 2.726, -10.512], [1.587, 6.352, -7.947], [-6.272, 3.617, -7.914], [-1.577, 6.371, -7.948], [1.554, 2.714, -7.268], [3.15, 5.446, -7.281], [-3.146, 5.47, -7.268], [-0.012, 3.622, -7.945], [-1.572, 0.907, -7.948], [-3.142, 3.657, -7.912], [-1.578, 2.72, -7.28], [-0.0, 5.449, -7.302], [-7.863, 2.729, -7.281], [-4.701, 2.714, -7.268], [3.122, 3.624, -7.915], [-4.714, 2.72, -5.372], [-3.144, 5.454, -5.372], [-1.573, 2.723, -5.378], [-0.0, 5.448, -5.389], [-0.001, 0.001, -5.379], [1.567, 2.722, -5.372], [3.146, 5.449, -5.379], [-6.29, 3.63, -4.814], [3.142, 3.633, -4.814], [-3.144, 3.635, -4.814], [-1.569, 6.358, -4.816], [-1.573, 0.908, -4.814], [-0.003, 3.635, -4.816], [1.572, 6.353, -4.816], [-6.291, 3.632, -2.846], [3.145, 3.632, -2.846], [-3.145, 3.632, -2.846], [-1.573, 6.356, -2.846], [-1.573, 0.908, -2.846], [0.0, 3.632, -2.846], [1.573, 6.356, -2.846], [-4.718, 2.724, -2.178], [-3.145, 5.448, -2.178], [-1.573, 2.724, -2.178], [0.0, 5.448, -2.178], [0.0, 0.0, -2.178], [1.573, 2.724, -2.178], [3.145, 5.448, -2.178], [-4.718, 2.724, -0.286], [-3.145, 5.448, -0.286], [-1.573, 2.724, -0.286], [0.0, 5.448, -0.286], [0.0, 0.0, -0.286], [1.573, 2.724, -0.286], [3.145, 5.448, -0.286], [-6.291, 3.632, 0.286], [3.145, 3.632, 0.286], [-3.145, 3.632, 0.286], [-1.573, 6.356, 0.286], [-1.573, 0.908, 0.286], [0.0, 3.632, 0.286], [1.573, 6.356, 0.286], [-6.291, 3.632, 2.252], [3.145, 3.632, 2.252], [-3.145, 3.632, 2.252], [-1.573, 6.356, 2.252], [-1.573, 0.908, 2.252], [0.0, 3.632, 2.252], [1.573, 6.356, 2.252], [-4.718, 2.724, 2.919], [-3.145, 5.448, 2.919], [-1.573, 2.724, 2.919], [0.0, 5.448, 2.919], [0.0, 0.0, 2.919], [1.573, 2.724, 2.919], [3.145, 5.448, 2.919], [-4.719, 2.724, 4.818], [-3.146, 5.447, 4.819], [-1.573, 2.723, 4.819], [-0.0, 5.447, 4.82], [-0.001, -0.001, 4.819], [1.572, 2.723, 4.819], [3.145, 5.447, 4.821], [-6.291, 3.63, 5.382], [3.144, 3.63, 5.381], [-3.147, 3.63, 5.382], [-1.574, 6.356, 5.381], [-1.572, 0.908, 5.381], [-0.001, 3.631, 5.382], [1.572, 6.357, 5.381], [1.574, 6.359, 7.351], [-1.576, 6.356, 7.352], [-6.293, 3.628, 7.353], [-0.003, 3.628, 7.354], [-3.148, 3.628, 7.353], [3.145, 3.624, 7.353], [-1.572, 0.91, 7.353], [3.145, 5.443, 7.988], [0.0, 5.448, 7.992], [-1.577, 2.724, 8.008], [1.57, 2.718, 8.004], [-3.143, 5.442, 8.002], [-7.865, 2.724, 8.005], [-4.722, 2.724, 8.014], [-0.005, 5.452, 9.887], [3.16, 5.435, 9.886], [1.573, 2.719, 9.909], [-1.594, 2.718, 9.917], [-3.144, 5.432, 9.909], [-0.013, 0.006, 9.911], [-4.719, 2.736, 9.924], [-0.005, 3.638, 10.44], [3.148, 3.621, 10.438], [1.582, 6.346, 10.435], [-1.587, 0.909, 10.459], [-1.569, 6.357, 10.45], [-6.302, 3.63, 10.49], [-3.157, 3.625, 10.497], [-0.102, 3.706, 12.632], [1.725, 6.321, 12.6], [3.239, 3.584, 12.661], [-6.415, 3.642, 12.716], [-1.598, 6.372, 12.679], [-3.046, 3.744, 12.82], [-1.605, 0.857, 12.76], [0.239, 7.084, 14.355], [1.457, 2.905, 14.356], [-3.345, 1.989, 14.726], [-0.184, 4.746, 15.231], [-4.969, 3.817, 15.58], [-0.923, 2.282, 15.559], [-1.92, 6.582, 15.751], [2.325, 5.077, 15.57], [-2.527, 4.148, 16.59], [1.341, 2.916, 16.722], [0.596, 6.872, 16.688], [4.482, 5.644, 16.786], [-3.373, 1.985, 17.718], [0.591, 0.597, 17.735], [-0.251, 4.66, 17.833], [3.744, 3.277, 17.706], [-2.615, 4.202, 19.44], [1.376, 2.846, 19.431], [0.592, 6.967, 19.426], [4.486, 5.603, 19.437], [-3.356, 1.967, 20.65], [0.589, 0.591, 20.59], [-0.218, 4.679, 20.576], [3.722, 3.32, 20.582], [-4.932, 3.788, 21.419], [-0.986, 2.411, 21.386], [-1.786, 6.49, 21.36], [2.133, 5.13, 21.38]]}}], "notes_on_the_results": {"notes": ["the search could add or remove atoms at the chemical potentials given, as if from a reservoir, and the interface energy includes what that gained; had the two crystals been their only source, with pure elements left over or the alloy's proportions shifted, the same cells would give 2.26 J/m², or less if those elements reacted in turn"]}, "run_times": ["structure search with the learned potential PET-MAD, 4 runs (173 to 201 atoms): 769 to 1,047 s each on 16 vCPUs (AMD EPYC).", "r²SCAN relaxation in our DFT code, 3 runs (173 to 201 atoms): 205 to 934 s each on 16 vCPUs (Intel Xeon).", "r²SCAN single point in our DFT code (201 atoms): 2,738 s on 16 vCPUs (Intel Xeon).", "r²SCAN single point in our DFT code, 2 runs (173 to 193 atoms): 246 to 253 s each on 16 vCPUs (Intel Xeon)."]}